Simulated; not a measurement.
{"formula": "RbFe2Te3", "space_group": "Cmcm", "property": "relaxed structure and formation energy", "method": {"name": "r²SCAN+rVV10", "program": "dft", "known_error": "On compounds with a large volume per atom in our tests, it missed measured formation enthalpies by 0.06 eV per atom and volumes by 1.7% on average. Its competing phases and elements may have used one too. Put on one zero, their energies agreed within 0.13 meV per atom in nine of ten, but about one magnetic run in fifty ended in another state."}, "notes": ["A learned potential took the relaxation's first steps, and DFT finished it. No distortion of lower symmetry was looked for, except any that an order of spins or orbitals brings, so the crystal may be unstable against one.", "The values with spin–orbit coupling rest on a further run, with no atom moved and the spins started along c. All the others leave it out.", "The hull is built from a list of measured and predicted phases of these elements, in the same method. Most of those were relaxed by a learned potential and then loosely by DFT, which in a few left the potential's cell as it was.", "In our tests the cohesive energies of 22 transition metals missed by 0.4 eV per atom on average, and a compound carries its elements' errors in proportion.", "A label such as Te1 counts that element's sites, in the structure's order.", "The formation energy is relative to bcc Rb, ferromagnetic bcc Fe and trigonal Te.", "Our list of phases has no other structure of this formula, so none was compared.", "Its gap is called direct or indirect in the zone of the magnetic cell, which is twice as large as the crystal's primitive cell and folds its bands.", "r²SCAN's large moments can open a gap in a chalcogenide or pnictide of Fe, Co or Ni that is really a metal, as FeSe is, though a real gap may also be over twice as wide.", "r²SCAN+rVV10 can choose the wrong magnetic order, or give one to a crystal that really has none."], "values": {"formation_energy_eV_per_atom": -0.475, "energy_above_hull_meV_per_atom": 0, "cohesive_energy_eV_per_atom": 3.51, "band_gap_eV": 0.78, "gap_is_direct": false, "least_direct_gap_eV": 0.83, "density_g_per_cm3": 5.11, "volume_Å3_per_atom": 31.41, "magnetic_order": "antiferromagnetic", "kind_of_order_is_decided_in_this_method": true, "net_moment_μB_per_formula_unit": 0.0, "formation_energy_with_spin_orbit_eV_per_atom": -0.469, "band_gap_with_spin_orbit_eV": 0.75, "dimensions_of_bonding": 3, "is_polar": false, "nearest_neighbours_Å": {"Fe–Te": 2.55, "Rb–Te": 3.77}, "neighbours": {"Rb": "10 Te at 3.77 to 4.12 Å", "Fe": "4 Te (2 at 2.55 and 2 at 2.61 Å) and 3 Fe (1 at 2.72 and 2 at 3.01 Å) [FeTe₄ tetrahedron, angles 105 to 117°]", "Te1": "4 Fe at 2.61 Å and 2 Rb at 4.02 Å", "Te2": "2 Fe at 2.55 Å (72° apart) and 4 Rb (2 at 3.77, 1 at 3.94 and 1 at 4.12 Å)"}, "lowest_mixture_of_other_formulas": [{"formula": "RbFeTe2", "space_group": "C2/c", "share_of_atoms": 0.667, "formation_energy_eV_per_atom": -0.627, "structure_is_by_analogy": true}, {"formula": "FeTe", "space_group": "Cmme", "share_of_atoms": 0.333, "formation_energy_eV_per_atom": -0.103, "structure_is_from": "the Materials Project"}], "energy_above_that_mixture_meV_per_atom": -23}, "structure": {"cell": {"a": 9.967, "b": 12.558, "c": 6.022}, "sites": [["Rb", "4c", 0, 0.1577, 0.25], ["Fe", "8e", 0.3636, 0, 0], ["Te", "4c", 0, 0.6305, 0.25], ["Te", "8g", 0.2223, 0.881, 0.25]], "relaxed_in": "r²SCAN+rVV10", "before_relaxation": {"source": "a calculated one from the Materials Project", "space_group": "Cmcm", "cell": {"a": 10.259, "b": 13.394, "c": 5.614}, "sites": [["Rb", "4c", 0, 0.1522, 0.25], ["Fe", "8e", 0.3761, 0, 0], ["Te", "4c", 0, 0.6337, 0.25], ["Te", "8g", 0.2413, 0.8781, 0.25]]}}, "notes_on_the_results": {"notes": ["Through its 4 Te, Fe shares edges with 3 Fe, and corners with 2 Fe (Fe–Te–Fe 102°). That count leaves out Rb."]}, "run_times": {"relaxation_and_ground_state": ["r²SCAN+rVV10 single point, 2 runs (12 atoms): 20 s (120 k-points, light settings) and 21 s (32 k-points, spin-polarised) on 4 vCPUs (AMD EPYC).", "r²SCAN+rVV10 single point, 35 runs (spin-polarised): from 12 s to 89 s (both of those: 12 atoms, 120 k-points, light settings) on 16 vCPUs (AMD EPYC), summing to 15 min.", "r²SCAN+rVV10 relaxation, 7 runs (spin-polarised): from 9 s (12 atoms, 54 k-points, 2 steps) to 41 s (12 atoms, 120 k-points, 7 steps) on 16 vCPUs (AMD EPYC), summing to 2.9 min.", "r²SCAN+rVV10 single point, 2 runs (spin-polarised, light settings): 45 s (12 atoms, 120 k-points) and 59 s (24 atoms, 60 k-points) on 16 vCPUs (AMD EPYC).", "r²SCAN+rVV10 single point with band energies, 4 runs (24 atoms, spin-polarised): from 22 s (18 k-points, bands at 16 k-points) to 1.7 min (48 k-points, bands at 90 k-points) on 16 vCPUs (AMD EPYC), summing to 3.5 min.", "r²SCAN+rVV10+SOC single point with band energies (24 atoms, 18 k-points, bands at 16 k-points): 15 min on 16 vCPUs (AMD EPYC).", "Together these used 10 vCPU-hours."]}}